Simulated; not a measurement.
{"formula": "Pd5CuBi2", "space_group": "Pmma", "property": "optical response and colour of a metal", "method": {"name": "r²SCAN", "program": "dft", "known_error": "In our tests on 21 metals, its reflectance near 633 nm missed the measured one by 4 percentage points in the median, but by 19 to 28 in copper, TiN and AuAl₂, and in an earlier test by 38 in VN."}, "notes": ["The spectrum is that of independent particles, without local fields or spin–orbit coupling. The free electrons' damping isn't calculated, but taken as 0.1 eV. The transitions between bands are smeared by 0.1 eV, and their lifetimes, which would smooth peaks and dips, are left out.", "A reflectance is a flat surface's at normal incidence, and the colour is that of its mirror reflection in daylight. They and ε are means over polarisations. The film is free-standing and has that mean ε, and the sunlight is AM1.5G. The sphere is far smaller than the wavelength, and a value for a range is a mean over photon energy.", "The lowest plasmon is taken as the first energy at which ε₁ rises through zero with an ε₂ under 2, or under 5 if that zero is sharp."], "values": {"unscreened_plasma_energy_of_free_electrons_eV": 3.76, "least_unscreened_plasma_energy_over_polarisations_eV": 3.21, "polarisation_of_plasmon_and_onset": "along c", "lowest_plasmon_eV": null, "interband_onset_eV": null, "reflectance_percent": {"450 nm": 53, "550 nm": 57, "633 nm": 58, "650 nm": 59}, "permittivity_at_633_nm": {"ε1": -4.2, "ε2": 20}, "interband_ε2": {"0.5 eV": 87, "0.75 eV": 50, "1 eV": 47, "1.25 eV": 33, "1.5 eV": 28, "2 eV": 20, "3 eV": 13, "5 eV": 7.3}, "plasmonic_quality_−ε1/ε2_at_633_nm": 0.21, "colour_CIELAB": {"L*": 80, "a*": 0, "b*": 3, "C*": 3}, "sunlight_absorbed_by_an_opaque_piece_percent": 38, "daylight_through_a_10_nm_film_percent": 23, "width_of_hyperbolic_range_eV": 0.0, "absorption_of_a_small_sphere_in_water_um2_per_um3": {"400 to 700 nm": 16, "700 to 1350 nm": 4.6}, "mean_interband_ε2_from_800_to_2500_nm": 45}, "structure": {"cell": {"a": 9.408, "b": 5.904, "c": 4.914}, "sites": [["Pd", "2e", 0.25, 0, 0.1296], ["Pd", "4g", 0, 0.2564, 0], ["Pd", "4k", 0.25, 0.256, 0.636], ["Cu", "2d", 0, 0.5, 0.5], ["Bi", "2c", 0, 0, 0.5], ["Bi", "2f", 0.25, 0.5, 0.1309]], "relaxed_in": "r²SCAN", "starting_structure": "a calculated one, made by putting other elements into a structure from the Materials Project or the Crystallography Open Database and relaxing it with the learned potential PET-OMat"}, "ground_state": {"method": "r²SCAN", "program": "dft", "energy_above_hull_meV_per_atom": 49, "magnetic_order": "none"}, "notes_on_the_results": {"notes": ["The free electrons' plasma energy is 3.76 eV (3.2 along a, 3.7 along b and 4.3 along c). The plasmon is given for light polarised along c, where the crystal conducts best. That polarisation's ε₁ first rises through zero at 11.48 eV, but with an ε₂ of 2.2 that is too damped to count as a plasmon. With such a loss a zero counts only if its width is under a fifth of its energy, and this one's width is 8.64 eV. That polarisation has no plasmon up to 24 eV.", "For light polarised along c, the ε₂ of the transitions between bands is already over 1 at 0.3 eV, the lowest energy that is looked at, so no onset is given.", "At 633 nm, depending on the polarisation, it reflects 60% along a, 56% along b and 59% along c, a contrast of 4 points.", "The absorption of a small sphere of it in water has no strong, clear peak between 0.5 and 5 eV, but rises to 66 μm² per μm³ by 5 eV. The sphere's plasmon needs ε₁ near −3.5 and a small ε₂.", "From 0.86 eV to 0.93 eV, ε₁ is negative for one polarisation and positive for another, and that is the widest of several such stretches. But to count as hyperbolic it has to be larger in size than ε₂ in both, and no such range is 0.05 eV wide. Within that stretch it comes nearest at 0.88 eV, where ε is 2.2 + 58i along a, −14 + 42i along b and −17 + 44i along c."]}, "run_times": {"this_property": ["r²SCAN single point with independent-particle optics (16 atoms, 240 k-points, 120-point k-mesh for the optics, 272 bands, k·p interpolation between the k-points): 77 s on 16 vCPUs (Intel Xeon)."]}}